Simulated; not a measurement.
{"series": "Ions by the loss of H from AsHClₙ, in the gas", "what_changes": "the number of Cl ligands, n", "about": "These values are gathered from the members' own records, and the series may have further members that aren't given here. A pair of members is compared in the methods that have both. The methods disagree on it if two put it in opposite orders, each by more than any stated margin, and it's otherwise too close to tell if one is within that margin. Signs are counted likewise. A percentage is null where the mean size is within the margin. Agreement between methods doesn't show that they're right.", "quantities": [{"quantity": "the threshold at 0 K of dissociative attachment, with the electron on what is lost, in eV", "methods_and_checks": ["A threshold is the least energy that an electron has to bring for the parts at rest, with no barrier or resonance calculated, and a negative one means that the step gives out energy. Single points in PySCF, in a triple-zeta basis with diffuse functions (quadruple zeta for CCSD(T)), on ωB97X-D3(BJ) structures, with a shared spin–orbit shift and, unless the value is vertical, zero-point energy. A member may never have been made. Each ion has the lowest form that any start reached. Other isomers weren't searched for, and may lie lower. Thresholds of attachment aren't checked against measurements."], "members": [{"member": "e⁻ + AsH → As + H⁻", "ωB97M-V": 2.01, "PBE0-D3(BJ)": 2.15, "r²SCAN-D4": 2.15, "B2GP-PLYP-D3(BJ)": 2.17, "CCSD(T)": 1.96}, {"member": "e⁻ + AsHCl2 → AsCl2 + H⁻", "ωB97M-V": 1.97, "PBE0-D3(BJ)": 2.07, "r²SCAN-D4": 1.98, "B2GP-PLYP-D3(BJ)": 2.16, "CCSD(T)": 2.06}], "agreement": {"margin": 0.05, "all methods": {"on_each_member's_sign": {"agree": 2, "disagree": 0}, "on_each_pair's_order": {"agree": 0, "disagree": 1}}, "PBE0-D3(BJ) against ωB97M-V": {"on_each_member's_sign": {"agree": 2, "disagree": 0}, "on_each_pair's_order": {"agree": 0, "disagree": 0, "too_close_to_tell": 1}, "mean_difference": 0.12, "mean_absolute_difference_as_percent_of_the_mean_size": 6.0, "mean_absolute_difference_in_changes_between_members_as_percent_of_their_mean_size": null}, "r²SCAN-D4 against ωB97M-V": {"on_each_member's_sign": {"agree": 2, "disagree": 0}, "on_each_pair's_order": {"agree": 0, "disagree": 0, "too_close_to_tell": 1}, "mean_difference": 0.075, "mean_absolute_difference_as_percent_of_the_mean_size": 3.8, "mean_absolute_difference_in_changes_between_members_as_percent_of_their_mean_size": null}, "B2GP-PLYP-D3(BJ) against ωB97M-V": {"on_each_member's_sign": {"agree": 2, "disagree": 0}, "on_each_pair's_order": {"agree": 0, "disagree": 0, "too_close_to_tell": 1}, "mean_difference": 0.175, "mean_absolute_difference_as_percent_of_the_mean_size": 8.8, "mean_absolute_difference_in_changes_between_members_as_percent_of_their_mean_size": null}, "CCSD(T) against ωB97M-V": {"on_each_member's_sign": {"agree": 2, "disagree": 0}, "on_each_pair's_order": {"agree": 0, "disagree": 0, "too_close_to_tell": 1}, "mean_difference": 0.02, "mean_absolute_difference_as_percent_of_the_mean_size": 3.5, "mean_absolute_difference_in_changes_between_members_as_percent_of_their_mean_size": null}}}, {"quantity": "the threshold at 0 K of dissociative ionisation, in eV", "methods_and_checks": ["A threshold is the least energy that an electron has to bring for the parts at rest, with no barrier or resonance calculated, and a negative one means that the step gives out energy. Single points in PySCF, in a triple-zeta basis with diffuse functions (quadruple zeta for CCSD(T)), on ωB97X-D3(BJ) structures, with a shared spin–orbit shift and, unless the value is vertical, zero-point energy. A member may never have been made. Each ion has the lowest form that any start reached. Other isomers weren't searched for, and may lie lower. The check that follows covers only the members that are marked as within it. On 16 measured thresholds of dissociative ionisation (of halomethanes, three hydrides and three carbonyls), ωB97M-V is off by a mean of 0.25 eV (2.1%), which passes the limit of 3% that was set beforehand, as do its trends."], "members": [{"member": "e⁻ + AsH → As⁺ + H + 2 e⁻", "note": "One determinant may give only part of the spin–orbit lowering of the free As⁺, so thresholds that produce it may be too high.", "ωB97M-V": 12.39, "PBE0-D3(BJ)": 12.56, "r²SCAN-D4": 12.8, "B2GP-PLYP-D3(BJ)": 12.36, "CCSD(T)": 12.48}, {"member": "e⁻ + AsHCl2 → AsCl2⁺ + H + 2 e⁻", "ωB97M-V": 11.34, "PBE0-D3(BJ)": 11.32, "r²SCAN-D4": 11.32, "B2GP-PLYP-D3(BJ)": 11.27, "CCSD(T)": 11.39}], "agreement": {"margin": 0.05, "all methods": {"on_each_member's_sign": {"agree": 2, "disagree": 0}, "on_each_pair's_order": {"agree": 1, "disagree": 0}}, "PBE0-D3(BJ) against ωB97M-V": {"on_each_member's_sign": {"agree": 2, "disagree": 0}, "on_each_pair's_order": {"agree": 1, "disagree": 0}, "mean_difference": 0.075, "mean_absolute_difference_as_percent_of_the_mean_size": 0.8, "mean_absolute_difference_in_changes_between_members_as_percent_of_their_mean_size": 18.1}, "r²SCAN-D4 against ωB97M-V": {"on_each_member's_sign": {"agree": 2, "disagree": 0}, "on_each_pair's_order": {"agree": 1, "disagree": 0}, "mean_difference": 0.195, "mean_absolute_difference_as_percent_of_the_mean_size": 1.8, "mean_absolute_difference_in_changes_between_members_as_percent_of_their_mean_size": 41.0}, "B2GP-PLYP-D3(BJ) against ωB97M-V": {"on_each_member's_sign": {"agree": 2, "disagree": 0}, "on_each_pair's_order": {"agree": 1, "disagree": 0}, "mean_difference": -0.05, "mean_absolute_difference_as_percent_of_the_mean_size": 0.4, "mean_absolute_difference_in_changes_between_members_as_percent_of_their_mean_size": 3.8}, "CCSD(T) against ωB97M-V": {"on_each_member's_sign": {"agree": 2, "disagree": 0}, "on_each_pair's_order": {"agree": 1, "disagree": 0}, "mean_difference": 0.07, "mean_absolute_difference_as_percent_of_the_mean_size": 0.6, "mean_absolute_difference_in_changes_between_members_as_percent_of_their_mean_size": 3.8}}}, {"quantity": "the threshold at 0 K of dissociative attachment, with the electron on what remains, in eV", "methods_and_checks": ["A threshold is the least energy that an electron has to bring for the parts at rest, with no barrier or resonance calculated, and a negative one means that the step gives out energy. Single points in PySCF, in a triple-zeta basis with diffuse functions (quadruple zeta for CCSD(T)), on ωB97X-D3(BJ) structures, with a shared spin–orbit shift and, unless the value is vertical, zero-point energy. A member may never have been made. Each ion has the lowest form that any start reached. Other isomers weren't searched for, and may lie lower. Thresholds of attachment aren't checked against measurements."], "members": [{"member": "e⁻ + AsH → As⁻ + H", "ωB97M-V": 1.98, "PBE0-D3(BJ)": 1.95, "r²SCAN-D4": 1.98, "B2GP-PLYP-D3(BJ)": 1.97, "CCSD(T)": 1.97}, {"member": "e⁻ + AsHCl2 → AsCl2⁻ + H", "note": "The methods disagree on the spin of AsCl2⁻: the triplet is lower in r²SCAN-D4, by up to 0.04 eV. The relaxed AsCl2⁻ is taken as the singlet in every method.", "ωB97M-V": 0.97, "PBE0-D3(BJ)": 0.99, "r²SCAN-D4": 1.05, "B2GP-PLYP-D3(BJ)": 0.96, "CCSD(T)": 0.99}], "agreement": {"margin": 0.05, "all methods": {"on_each_member's_sign": {"agree": 2, "disagree": 0}, "on_each_pair's_order": {"agree": 1, "disagree": 0}}, "PBE0-D3(BJ) against ωB97M-V": {"on_each_member's_sign": {"agree": 2, "disagree": 0}, "on_each_pair's_order": {"agree": 1, "disagree": 0}, "mean_difference": -0.005, "mean_absolute_difference_as_percent_of_the_mean_size": 1.7, "mean_absolute_difference_in_changes_between_members_as_percent_of_their_mean_size": 5.0}, "r²SCAN-D4 against ωB97M-V": {"on_each_member's_sign": {"agree": 2, "disagree": 0}, "on_each_pair's_order": {"agree": 1, "disagree": 0}, "mean_difference": 0.04, "mean_absolute_difference_as_percent_of_the_mean_size": 2.7, "mean_absolute_difference_in_changes_between_members_as_percent_of_their_mean_size": 7.9}, "B2GP-PLYP-D3(BJ) against ωB97M-V": {"on_each_member's_sign": {"agree": 2, "disagree": 0}, "on_each_pair's_order": {"agree": 1, "disagree": 0}, "mean_difference": -0.01, "mean_absolute_difference_as_percent_of_the_mean_size": 0.7, "mean_absolute_difference_in_changes_between_members_as_percent_of_their_mean_size": 0.0}, "CCSD(T) against ωB97M-V": {"on_each_member's_sign": {"agree": 2, "disagree": 0}, "on_each_pair's_order": {"agree": 1, "disagree": 0}, "mean_difference": 0.005, "mean_absolute_difference_as_percent_of_the_mean_size": 1.0, "mean_absolute_difference_in_changes_between_members_as_percent_of_their_mean_size": 3.0}}}]}